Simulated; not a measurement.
{"property": "adsorption energy", "adsorbate": "CO", "adsorbate_name": "carbon monoxide", "adsorbate_formula": "CO", "surface": "bare cubic TaN(100), distorted", "series": ["Adsorption of light diatomic gases on bare cubic TaN(100), distorted, changing the molecule", "Adsorption of CO on the bare (100) faces of cubic nitrides and carbides, changing the compound"], "definition": "The energy of the slab with one adsorbate, less those of the relaxed clean slab and the free adsorbate, so that a negative one means binding. It has no zero-point, thermal or spin–orbit term.", "method": "Plane-wave PAW DFT, with a dipole correction and Gaussian smearing of 0.2 eV, extrapolated to none. r²SCAN+rVV10 relaxed the slabs at a cutoff of 570 eV with a Γ-centred 3×3 mesh. rev-vdW-DF2, vdW-DF2 and RPBE each relaxed the lowest structure and its references again, with no search of its own (so a looser form may be lower in it) and with the slab scaled to its own lattice, at 510 eV (570 for vdW-DF2). The free adsorbate is in a box, at Γ with 0.01 eV of smearing. The DFT code's cutoffs are the middle of a smooth edge, and its single points have its search for lower electronic states. The slab's runs have no spin.", "slab": "The slab was cut from the bulk crystal, with 3 atomic layers. The lowest is held at the bulk's places. The best arrangements from annealing with the learned potential PET-MAD-S were at most 0.01 eV lower in DFT. Its cell has 48 Ta and 48 N, and one adsorbate on one side, which is 0.65 per nm².", "search": "The learned potential PET-MAD with D3 and another learned potential proposed poses from 208 starts and 24 further moves. DFT took a few steps in 10 trials, and went on to relax 6. The search was for the whole molecule, and didn't look for its reactions, whose products may lie much lower. Starts were put in contact, so a barrier may lie between the gas and a structure here.", "known_errors": "Against 5 measured energies of small molecules on RuO₂, IrO₂ and TiN, r²SCAN+rVV10 failed our check. It missed them by 0.47 eV on average (41% of their mean), mostly binding too strongly. The other methods' errors in the energies were 31% in rev-vdW-DF2, 17% in vdW-DF2 and 36% in RPBE. Against the RPA on its own structures, on Cu, Ru, Mo and TiN, r²SCAN+rVV10 bound molecules more strongly by 0.42 eV on average (44%, in 38 cases), and atoms and radicals by 0.45 eV (12%, in 17). rev-vdW-DF2 did so by 21% and 13%. In 70 random cases, two searches that were at least as thorough as this one differed by over 0.05 eV in five (by up to 1.2 eV, or about 50%), and in a sixth only one of them found a minimum with the molecule whole. So a lower structure is missed in a few per cent or more. In 25 cases, 1.3 to 2 times the area moved the energy by 0.02 eV on average (1%), and 0.19 at most. On ten metallic faces two more held layers moved CO's and O's energies by 0.06 eV on average (2%), and by 0.13 at most. ", "notes": ["Real cubic TaN has vacancies. This perfect, thin slab distorts, which lifts one top N in four and lowers the energy by about 0.17 eV for each top Ta. That pattern is this cell's, not a measured one, and an adsorbate can change it.", "Relaxed again without the adsorbate, the slab ended 0.15 eV below its first form in r²SCAN+rVV10, and the energies count from that lower one. The search was then made again on the lowered slab, and its counts are of that second one.", "The energies here count from a higher, metastable form."], "adsorption_energy_eV": {"r²SCAN+rVV10": -2.62, "rev-vdW-DF2": -2.6, "vdW-DF2": -1.61, "RPBE": -1.84}, "agreement": "The 4 functionals agree on the sign. They span 1.01 eV, or 39% of r²SCAN+rVV10's value.", "lower_product_from_another_start": {"about": "So in r²SCAN+rVV10 the whole adsorbate is at best metastable. The barrier to this wasn't calculated and may be high, and other products may lie lower.", "binding": "It has become CNO (with N from the slab, bonded to the surface's Ta). Within the slab 1 Ta–N bond opened.", "energy_from_the_same_zero_eV": {"r²SCAN+rVV10": -2.72, "rev-vdW-DF2": -2.64, "vdW-DF2": -1.68, "RPBE": -1.93}}, "in_r²SCAN+rVV10": {"geometry": {"about": "A bond here is a distance within 0.4 Å of the sum of two covalent radii, or 0.3 Å with H.", "binding": "Its C is bonded to 1 N of the surface; its O is bonded to 1 Ta of the surface. Within the slab 1 Ta–N bond opened and 2 Ta–N bonds formed.", "bonds_to_the_surface": {"adsorbate C to surface N (which had bonds to 1 Ta)": {"ang": [1.19], "bond_index_ICOBI": [2.25]}, "adsorbate O to surface Ta (which had 6 N among its neighbours)": {"ang": [2.29], "bond_index_ICOBI": [0.29]}}, "height_of_its_lowest_O_over_the_outermost_N_ang": -0.03, "its_most_changed_bonds_free_and_adsorbed_ang": {"C–O": [[1.126, 1.218]]}, "largest_move_in_the_slab_but_for_H_ang": {"N": 2.72}, "shortest_distance_to_its_periodic_images_ang": 11.19}, "parts_of_the_energy_eV": {"straining_the_slab": 3.97, "straining_the_adsorbate": 0.42, "joining_the_two_in_those_shapes": -7.01}, "rVV10's_term_within_the_whole_eV": -0.26, "bader_charges_e": {"net_on_the_adsorbate's_atoms": 0.67, "at_its_closest_bonds_before_and_after": {"adsorbate C": [1.21, 1.93], "surface N (which had bonds to 1 Ta)": [-1.13, -1.43], "adsorbate O": [-1.21, -1.26], "surface Ta (which had 6 N among its neighbours)": [2.19, 2.05]}}, "dipole_of_the_free_adsorbate_debye": 0.18, "work_function_clean_and_covered_eV": [4.12, 3.6], "d_band_centre_of_the_clean_site_from_the_fermi_level_eV": {"Ta": 0.54}, "vibrations": {"about": "Harmonic and unscaled. The slab is fixed but for atoms bonded to the adsorbate (unless 6.5 or more times as heavy as their partner), so some modes are partly the slab's. The zero-point change is with all of it fixed. The adsorbed list has only modes with over 12% of their kinetic energy on the adsorbate. Modes against the surface are rough, and those under 100 cm⁻¹ aren't listed.", "free_per_cm": [2196], "adsorbed_per_cm": [2200, 1255, 645, 580, 330, 265, 187, 162, 130], "change_of_zero_point_energy_on_adsorption_eV": 0.13}, "other_relaxed_structures": [{"binding": "Its C is bonded to 1 N of the surface.", "closest_bonds": ["adsorbate C to surface N (which had bonds to 1 Ta), 1.20 Å"], "energy_from_the_same_zero_eV": -2.52}, {"binding": "Its O is bonded to 1 Ta of the surface; its C is bonded to 2 N of the surface. Within the slab 1 Ta–N bond opened and 1 Ta–N bond formed.", "closest_bonds": ["adsorbate O to surface Ta (which had 5 N among its neighbours), 2.19 Å", "adsorbate C to surface N (which had bonds to 1 Ta), 1.30 Å"], "energy_from_the_same_zero_eV": -1.93}], "structure": {"about": "In Å, from the slab's nearest atom, with z along the outward normal.", "cell_ang": [[12.409, 0.0, 0.0], [0.0, 12.409, 0.0], [0.0, 0.0, 22.0]], "adsorbate": ["C 1.19 0.01 0.03", "O 2.40 0.02 -0.03"], "nearest_atoms_of_the_slab": ["N 0.00 0.00 0.00", "Ta 2.81 0.06 -2.29", "N 1.22 1.63 -2.19", "N 1.15 -1.56 -2.24", "Ta -0.46 0.06 -2.19", "N 4.28 -1.52 -2.02", "N 4.34 1.57 -2.01", "Ta 2.78 -3.10 -2.30", "N -1.94 1.60 -1.67", "Ta 2.88 3.23 -2.31"]}}, "as_the_other_functionals_relaxed_it": {"rev-vdW-DF2": {"lattice_longer_by_percent": 0.4, "bond_from_its_C_to_N_ang": 1.2}, "vdW-DF2": {"lattice_longer_by_percent": 2.9, "bond_from_its_C_to_N_ang": 1.19}, "RPBE": {"lattice_longer_by_percent": 1.2, "bond_from_its_C_to_N_ang": 1.2}}, "orbital_levels_from_the_vacuum_eV": {"about": "An empty level within 1.2 eV of the vacuum is left out.", "r²SCAN+rVV10": {"free_adsorbate": {"highest_filled": -9.43, "lowest_empty": -1.61}}}, "runs_below": "They are those on the slab with its adsorbate, and any that ran out of memory. The references' had like inputs, and are left out with their warnings. The first steps were stopped after six on purpose, which the DFT code can call a failure.", "run_times": ["run in the DFT code that needed more memory, 28 runs: 147 to 586 s each on 8 vCPUs (AMD EPYC).", "relaxations with a learned potential, and not DFT, 2 runs (98 atoms): 30 to 33 s each on one shared H100.", "search for poses with the learned potential PET-MAD-S 1.6.0 and D3, 2 runs (98 atoms): 546 to 842 s each on 16 vCPUs (AMD EPYC).", "r²SCAN+rVV10 first steps from several poses in the DFT code, 7 runs (98 atoms): 369 to 2,154 s each on 16 vCPUs (AMD EPYC).", "r²SCAN+rVV10 relaxation, 8 runs (98 atoms): 538 to 1,303 s each on 16 vCPUs (AMD EPYC, Intel Xeon).", "r²SCAN+rVV10 forces at displaced structures, for vibrations, in the DFT code, 2 runs (98 atoms): 3,698 to 4,038 s each on 16 vCPUs (AMD EPYC).", "r²SCAN+rVV10 single point, 6 runs (98 atoms): 422 to 745 s each on 16 vCPUs (AMD EPYC, Intel Xeon).", "rev-vdW-DF2 relaxation, 2 runs (98 atoms): 404 to 505 s each on 16 vCPUs (AMD EPYC).", "rev-vdW-DF2 single point, 2 runs (98 atoms): 142 to 145 s each on 16 vCPUs (AMD EPYC).", "vdW-DF2 relaxation, 2 runs (98 atoms): 584 to 898 s each on 16 vCPUs (AMD EPYC, Intel Xeon).", "vdW-DF2 single point, 2 runs (98 atoms): 199 to 272 s each on 16 vCPUs (AMD EPYC).", "RPBE relaxation, 2 runs (98 atoms): 775 to 935 s each on 8 vCPUs (AMD EPYC).", "RPBE single point, 2 runs (98 atoms): 140 to 163 s each on 16 vCPUs (AMD EPYC)."]}